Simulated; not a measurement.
{"formula": "MoSe2", "space_group": "P6_3/mmc", "property": "electronic permittivity and Born charges", "method": {"name": "HSE06 perturbation theory, with the ions held, on the structure from r²SCAN+rVV10", "program": "dft", "known_error": "In our tests of HSE06 on 19 crystals without moments, the electronic permittivity was typically 2% from the measured one, and at worst 35% too low."}, "notes": ["The indices and the reflectance, at normal incidence, hold well below the gap and above the vibrations, and the polarisability is by Clausius and Mossotti's relation. A single permittivity is a mean over directions, and the single index and the reflectance follow from the mean electronic permittivity. The principal indices are listed lowest first, and the birefringence is their spread.", "Tensors have x along a and y in the plane of a and b, and a Born tensor is that of the atom at its site's listed position, with a row for each direction of the field.", "The structure's stability wasn't tested in HSE06."], "caution": "Some of these results are doubtful; see the notes after them.", "values": {"electronic_permittivity": 12.6, "refractive_index": 3.54, "principal_refractive_indices": [2.538, 3.952, 3.952], "birefringence": 1.415, "reflectance_below_the_gap": 0.313, "electronic_polarisability_Å3_per_formula_unit": 11.7, "electronic_permittivity_tensor": [[15.6, 0, 0], [0, 15.6, 0], [0, 0, 6.44]], "born_charges_e": [{"site": "Mo", "mean": -1.49, "tensor": [[-1.82, 0, 0], [0, -1.82, 0], [0, 0, -0.81]]}, {"site": "Se", "mean": 0.74, "tensor": [[0.91, 0, 0], [0, 0.91, 0], [0, 0, 0.41]]}]}, "measured": ["Measured: electronic permittivity 17.1 (2H, in the basal plane, infrared reflectivity).", "Measured: refractive index 4.8 (2H, at 630 nm, Kramers-Kronig reflectivity).", "Measured: refractive index 3.26 (2H, at 400 nm, Kramers-Kronig reflectivity).", "Measured: refractive index 4.83 (2H, at 750 nm, Kramers-Kronig reflectivity).", "Measured: size of the birefringence 1.44 (layered, uniaxial, at 1550 nm, optically negative, spectroscopic ellipsometry)."], "structure": {"cell": {"a": 3.305, "c": 13.092}, "sites": [["Mo", "2c", "1/3", "2/3", 0.25], ["Se", "4f", "1/3", "2/3", 0.6234]], "relaxed_in": "r²SCAN+rVV10", "starting_structure": "a calculated one from the Materials Project"}, "ground_state": {"method": "r²SCAN+rVV10", "program": "dft", "energy_above_hull_meV_per_atom": 0, "magnetic_order": "none"}, "notes_on_the_results": {"notes": ["Where the gap without exact exchange is narrow or closed, as it is here, HSE06's electronic permittivity can be far off.", "The remaining notes are on the crystal's structure and ground state.", "At its size, the gap in r²SCAN+rVV10 is typically 20 to 40% too narrow, by our tests, and can be under half the real one."]}, "run_times": {"this_property": ["HSE06 single point (6 atoms, 98 k-points): 19 s on 16 vCPUs (AMD EPYC).", "HSE06 DFPT permittivity and Born charges with their ground state (6 atoms, 98 k-points, 128-point k-mesh for the field's response in a reduced basis, 50-point k-mesh for the exact exchange in that response): 12 min on 32 vCPUs (Intel Xeon).", "Together these used 6.3 vCPU-hours."]}}